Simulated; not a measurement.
{"formula": "Cu2HfGe", "space_group": "Cmcm", "property": "orbital make-up of the electronic states", "method": {"name": "r²SCAN, with Löwdin's projections of the states", "program": "our DFT code", "known_error": "In our tests on 61 crystals, our DFT code and VASP agreed within 0.05 eV on a centre and 1 point on a share nine times in ten, but another choice of orbitals often changes a share by 10 to 60% of itself, and typically moves a centre by 0.1 eV, or by 0.3 for an early metal's d and 0.7 for a metal's p."}, "notes": ["Our DFT code projects the states on free atoms' orbitals, made orthogonal by Löwdin's method, and our own script averages over energy, so counts and shares are approximate.", "A shell's centre is the mean energy of the middle 80% of its filled states, over all its element's atoms, and its marks are the means around their 10% and 90% points. Its count includes its share of the bonds, so a formally empty shell has one too.", "Energies are from the Fermi level, and states are counted down to −12 eV, or −17 for Hf 5d, Ge 4s and Ge 4p. A shell may have gaps between its marks, so its centre is a mean and needn't be a level. Weight in a distant band can pull a mark far out, and the centre too.", "Densities of states are of both spins, and are converged to about 5%, except beside narrow peaks and in dips. Those at the Fermi level are averaged over about 0.1 eV, so beside a steep edge they take in its tail.", "The rest of the states lies in shells that aren't named, such as most elements' outer s, or in no orbital, as between the atoms. Most metals' empty p shells aren't projected on, so their neighbours' counts and shares take in part of that weight.", "These states are calculated without spin–orbit coupling, which would split Hf 5d."], "structure": {"cell": {"a": 3.941, "b": 9.488, "c": 6.337}, "sites": [["Cu", "8f", 0, 0.1232, 0.0541], ["Hf", "4c", 0, 0.4199, 0.25], ["Ge", "4c", 0, 0.7081, 0.25]], "relaxed_in": "r²SCAN", "starting_structure": "a calculated one from the Alexandria database"}, "values": {"filled_shells": {"Cu 3d": {"electrons_per_atom": 9.7, "centre_eV": -3.86, "lower_mark_eV": -4.9, "upper_mark_eV": -2.6}, "Hf 5d": {"electrons_per_atom": 3.2, "centre_eV": -2.96, "lower_mark_eV": -7.1, "upper_mark_eV": -0.6}, "Ge 4s": {"electrons_per_atom": 1.4, "centre_eV": -9.84, "lower_mark_eV": -11.5, "upper_mark_eV": -4.0}, "Ge 4p": {"electrons_per_atom": 3.5, "centre_eV": -4.04, "lower_mark_eV": -6.8, "upper_mark_eV": -1.2}}, "states_at_the_fermi_level_per_eV_per_atom": 0.31, "mean_states_per_eV_per_atom_in_ranges_from_the_fermi_level": {"−1.5 to 0 eV": 0.38, "−0.3 to 0 eV": 0.27, "0 to 0.3 eV": 0.31, "0 to 1.5 eV": 0.49}, "shares_at_the_fermi_level_percent": {"Hf 5d": 63, "Cu 3d": 13, "Ge 4p": 9, "Ge 4s": 1, "the rest": 15}, "states_at_the_fermi_level_per_eV_per_atom_of_its_element": {"Cu 3d": 0.079, "Hf 5d": 0.77, "Ge 4s": 0.011, "Ge 4p": 0.11}}, "ground_state": {"method": "r²SCAN", "program": "our DFT code", "energy_above_hull_meV_per_atom": 93, "magnetic_order": "none"}, "notes_on_the_results": {"notes": ["Within 1.5 eV of the Fermi level the density of states, per eV and atom and averaged over about 0.1 eV, is highest (0.79) at the upper end of that range. Within 1.5 eV of the Fermi level it is lowest (0.20) at −0.35 eV."]}, "run_times": {"this_property": ["Our DFT code, r²SCAN single point with density of states (8 atoms, 600 k-points, 3,564-point k-mesh for the density of states): 41 s on 16 vCPUs (Intel Xeon)."]}}